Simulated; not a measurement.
{"film": "amorphous In–Zn oxide (In:Zn = 1:2)", "defect": "one added H", "method": "Plane-wave PAW DFT in VASP 6.6.1, with the potentials In_d, Ga_d_GW, Zn, O and H, at 450 eV, in a periodic amorphous cell of about 72 metal atoms, made self-consistent at the one k-point (¼, ¼, ¼). Each run begins with a rough one in PBEsol, which in a charged cell gives a BRMIX warning, as it starts from neutral atoms. Every run is a single point at a structure that r²SCAN relaxed in our DFT code, in a cell that a learned potential had quenched. A defect's structure is a minimum from a search about one site. It needn't be the lowest there, nor its charge the stable one. The cell has one defect for about 100 O, and a uniform background cancels any charge. Its O are matched to the perfect film's by the least movement, which also names any vacant site, and a distance from the defect is from the nearest of that site and its H. r²SCAN and LAK are meta-GGAs, and HSE06 is a screened hybrid. A shift is a core electron's binding energy, as XPS sees it, less its element's mean in the perfect cell. An initial-state shift has no hole, and is that of the depth of r²SCAN's 1s level, for the metals too. A shift with the hole comes from the cost in total energy of taking an electron from one atom's O 1s, In 3d, Ga 2p or Zn 2p shell and out of the cell, while the valence electrons relax, without spin, and the atoms and the other core electrons are held. That cost less the 1s level's depth is set against its mean over eight O, or two atoms of that metal, drawn at random from the perfect cell, and the difference is added to the initial-state shift. A defect's cell is aligned with the perfect one on the levels of the half of the atoms that lie furthest from the defect. The atoms described are any hydroxyl's O, the nearest metal to any H on metal and, where electrons are trapped, the nearby metal or pair of metals whose spheres gain most s electrons in r²SCAN. Beside an H, those must also match the metals that hold the electrons in our DFT code. If that leaves no O or no metal, the most changed one is added, which is that within 4 Å whose 1s level the defect moves most, up or down. In, Ga and Zn count as bonded to O within 2.65, 2.35 and 2.5 Å, and to H within 2.45, 2.2 and 2.25, and H to O within 1.3.", "film's_making": "The film is modelled by 7 cubic, periodic and stoichiometric cells of 156 atoms, with no surface and no hydrogen of their own. A learned potential cooled each from a melt, at 10 K/ps from 1,900 to 700 K, at no pressure. 1 more of this film's cells was dropped for beginning to crystallise. r²SCAN relaxed the cells to zero pressure, though a cube keeps a shear stress of about 1 GPa, and aged them: it put a vacancy (neutral, and +2) or a proton at each O, or a hydride beside each metal atom, relaxed, undid that and relaxed again, and kept any form that was over 0.04 eV lower with no O–O or metal–metal bond. A wider search can still find lower ones. A sputtered or ALD film isn't made so, and its structure may differ.", "known_errors": "An initial-state shift can have the wrong sign beside a defect: in our first 450 or so defects, r²SCAN's hole added 0.4 to 1.0 eV at a hydroxyl, and took 0.3 to 1.0 eV from a metal with trapped electrons, 0.2 ± 0.1 from a hydride's metal and 0.1 ± 0.2 from an O beside a vacancy. Beside a charged defect that was alone, with no free carriers, the shifts would be roughly 0.2 eV higher for each positive charge and lower for each negative one, which can be 100% of them, and that isn't added. The few drawn atoms leave the zero of the shifts with a hole unsure by about 0.04 eV, or 8% of a shift of 0.5 eV. In five defects' cells, a cutoff of 600 eV or four k-points moved r²SCAN's shifts by at most 0.01 eV, or 2% of their mean size. Between gases, such shifts were within about 5% of those of PySCF with all electrons, though each metal had only two or three gases. No larger cell was tried, and no second code has repeated a film.", "lab_check": "Against hydroxyls' measured O 1s shifts in eight crystalline hydroxides and oxyhydroxides, r²SCAN's were 14% (0.16 eV) off on average, mostly too small, which passes our bar of 25%. LAK's and HSE06's were 12% off. In amorphous InGaZnO₄, ZnGa₂O₄ and ZnAl₂O₄, seven separations of O 1s from a metal's line, less the same in that metal's own oxide, were 92% (0.23 eV) off in r²SCAN, which misses that bar, though the sources themselves scatter by 0.1 to 0.3 eV. The shifts of metal–metal bonds in GaSe and InSe had the right sign and were 33% too small, but are too few for a test. No shift at a vacancy or a hydride was checked.", "series": "XPS shifts: added H atoms in amorphous In–Zn oxide (In:Zn = 1:2)", "cell": {"name": "cell 6, site 130", "atoms_with_no_defect": "In24 Zn48 O84", "side_Å": 12.61, "film's_density_g/cm³": 6.17}, "charge": "+1", "hydrogen_is": "a hydroxyl", "atoms_within_4_Å_of_the_defect_or_described_below,_by_their_numbers_in_this_cell,_xyz_in_Å": "H 156: 0.00 0.00 0.00; O 130: 0.71 -0.50 0.55; O 149: -0.69 0.85 -1.06; Zn 63: 1.82 1.05 0.96; Zn 36: -0.69 -0.73 -2.15; Zn 68: 0.78 1.98 -1.48; Zn 33: 1.21 -2.30 -0.24; Zn 49: 0.22 -1.26 2.30; O 79: -1.82 -1.94 -1.06; Zn 40: -2.46 1.65 -0.71; O 112: 2.58 1.41 -0.81; O 120: 0.55 -2.30 -2.22; O 127: 0.98 2.13 2.39; In 22: -2.83 -1.68 0.76; O 122: -1.65 -1.52 2.62; O 150: -3.42 0.28 0.45; O 94: 0.66 -3.08 1.51", "atoms": [{"line": "O 1s of atom 130", "is": "a hydroxyl's O", "neighbours_(and_how_many_O_each_metal_has)": "Zn at 1.95 Å (4 O), Zn at 1.97 Å (4 O), Zn at 2.03 Å (4 O); H at 1.028 Å", "from_the_defect_Å": 1.03, "in_the_perfect_film": "Zn at 1.86 Å (4 O), Zn at 1.90 Å (4 O), Zn at 1.90 Å (4 O)", "moved_from_there_Å": 0.09, "initial-state_shift_in_r²SCAN_eV": 1.05, "of_which_the_change_from_the_perfect_film_eV": 1.48, "shift_with_the_hole_eV": {"r²SCAN": 1.76, "LAK": 1.85, "HSE06": 1.79}}, {"line": "Zn 2p of atom 63", "is": "the most changed metal within 4 Å", "neighbours": "O at 1.95, 1.96, 1.98 and 1.99 Å; nearest metal Zn at 2.81 Å", "from_the_defect_Å": 2.31, "in_the_perfect_film": "O at 1.86, 2.00, 2.02 and 2.03 Å; nearest metal Zn at 2.75 Å", "moved_from_there_Å": 0.13, "initial-state_shift_in_r²SCAN_eV": 0.52, "of_which_the_change_from_the_perfect_film_eV": 0.35, "shift_with_the_hole_eV": {"r²SCAN": 0.52, "LAK": 0.5, "HSE06": 0.57}}], "other_atoms_within_4_Å": {"columns": "the atom (and its neighbours), its distance from the defect in Å, its initial-state shift in r²SCAN, and the change in that from the perfect film, in eV", "rows": ["O 149 (Zn3) 1.52 0.26 0.65", "Zn 36 (4 O) 2.38 0.17 0.35", "Zn 68 (4 O) 2.59 0.44 0.13", "Zn 33 (4 O) 2.61 0.43 0.34", "Zn 49 (4 O) 2.63 0.27 0.35", "O 79 (In3Zn) 2.86 -0.33 0.08", "Zn 40 (4 O) 3.05 0.10 0.14", "O 112 (In2Zn2) 3.05 0.16 0.10", "O 120 (InZn3) 3.25 0.52 0.22", "O 127 (In2Zn2) 3.35 0.41 0.12", "In 22 (5 O) 3.37 -0.04 0.04", "O 122 (InZn3) 3.45 0.31 0.12", "O 150 (In2Zn2) 3.46 0.05 0.01", "O 94 (InZn4) 3.49 0.17 0.19"]}, "initial-state_shifts_in_r²SCAN_of_the_cell's_83_O_other_than_a_hydroxyl's": {"mean_change_from_the_perfect_film_of_the_8_within_4_Å_eV": 0.19, "greatest_eV": {"here": 0.63, "at_the_same_sites_in_the_perfect_film": 0.61}, "number_over_+0.8_eV": {"here": 0, "at_the_same_sites_in_the_perfect_film": 0}}, "rough_addition_to_the_shifts_beside_the_defect_if_it_were_alone,_with_no_background_or_free_carriers,_as_a_point_charge_in_the_film's_calculated_static_permittivity_eV": 0.19, "mean_seconds_for_one_hole_on_16_vCPUs,_with_the_last_two_starting_from_r²SCAN's_orbitals": {"the start in PBEsol": 220, "r²SCAN": 396, "LAK": 562, "HSE06": 2254}, "run_times": ["r²SCAN ground state, with core levels and field gradients, in VASP, 2 runs (156 to 157 atoms): 397 to 755 s each on 16 vCPUs (AMD EPYC).", "single points with a core hole in r²SCAN, then LAK, then HSE06, in VASP, 2 runs (157 atoms): 2,992 to 3,876 s each on 16 vCPUs (AMD EPYC).", "LAK ground state, with core levels and field gradients, in VASP (157 atoms): 588 s on 16 vCPUs (Intel Xeon).", "HSE06 ground state, with core levels and field gradients, in VASP (157 atoms): 2,716 s on 16 vCPUs (AMD EPYC)."]}